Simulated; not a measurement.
{"formula": "Pd2CuZn3", "space_group": "P4/mmm", "property": "electric field gradients and quadrupole couplings", "method": {"name": "r²SCAN", "program": "our DFT code", "known_error": "In our tests on 74 crystals, 83 quadrupole couplings of various elements lay typically 10% from the measured ones, and within 25% four times in five, though small ones can be far off."}, "notes": ["The gradients are for atoms at rest. Vzz is the tensor's principal value of largest size. A coupling is the size of eQVzz/h, for the isotope's tabulated quadrupole moment Q (Stone, IAEA, INDC(NDS)-0833, 2021). A site's number counts its element's sites in the structure's order.", "The gradient at Pd is what is left of large parts that cancel. In our repeats of gradients over 0.3 × 10²¹ V/m² that passed our other checks, our DFT code's and VASP's sizes differed by over a quarter at 3 of 36 sites of Pd and 12 of 55 of Pt."], "caution": "Some of these results are doubtful; see the notes after them.", "structure": {"cell": {"a": 2.942, "c": 9.321}, "sites": [["Pd", "2g", 0, 0, 0.3285], ["Cu", "1a", 0, 0, 0], ["Zn", "1d", 0.5, 0.5, 0.5], ["Zn", "2h", 0.5, 0.5, 0.1548]], "relaxed_in": "r²SCAN", "starting_structure": "a calculated one from the Alexandria database"}, "values": {"sites": {"Pd": {"Vzz_1e21_V_per_m2": 2.33, "asymmetry": 0.0, "isotope": "105Pd", "quadrupole_coupling_size_MHz": 37.2, "highest_NQR_line_MHz": 11.2}, "Cu": {"Vzz_1e21_V_per_m2": 0.32, "asymmetry": 0.0, "Vzz_axis": "along c", "isotope": "63Cu", "quadrupole_coupling_size_MHz": 1.7, "highest_NQR_line_MHz": 0.851}, "Zn1": {"Vzz_1e21_V_per_m2": -1.06, "asymmetry": 0.0, "isotope": "67Zn", "quadrupole_coupling_size_MHz": 3.13, "highest_NQR_line_MHz": 0.939}, "Zn2": {"Vzz_1e21_V_per_m2": -0.93, "asymmetry": 0.0, "isotope": "67Zn", "quadrupole_coupling_size_MHz": 2.75, "highest_NQR_line_MHz": 0.825}}}, "ground_state": {"method": "r²SCAN", "program": "our DFT code", "energy_above_hull_meV_per_atom": 15, "magnetic_order": "none"}, "notes_on_the_results": {"notes": ["At Cu, a coarser mesh of k-points changes the gradient by 12%.", "By Löwdin's projections, Cu's d orbitals hold 9.83 electrons, and dxy + dx²−y² − (dxz + dyz)/2 − dz² is −0.01, with z along the axis of Vzz. These counts move charge from anions to cations, so they compare only between sites with like neighbours, and to about 0.03 electron. A positive imbalance makes Vzz more positive, but uneven p orbitals, which aren't counted, often outweigh it.", "At Pd, Zn1 and Zn2, a coarser mesh of k-points may change the gradient by up to a quarter, or by 0.04 × 10²¹ V/m² where it is small."]}, "run_times": {"this_property": ["Our DFT code, r²SCAN single point with electric field gradients (6 atoms, 4,704 k-points): 15 s on 16 vCPUs (AMD EPYC).", "Our DFT code, r²SCAN single point with electric field gradients (6 atoms, 2,250 k-points): 29 s on 4 vCPUs (AMD EPYC).", "Our DFT code, r²SCAN single point (6 atoms, 1,152 k-points): 23 s on 4 vCPUs (AMD EPYC).", "Together these used 7.5 vCPU-minutes."]}}